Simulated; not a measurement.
{"formula": "Li2PbTa2O7", "space_group": "I4/mmm", "property": "Bader charges", "method": {"name": "r²SCAN, with Bader's analysis of the density", "program": "our DFT code", "known_error": "In our tests on over 100 crystals, our DFT code's and VASP's mean charges of an element differed by 0.01 e in the median, and by about 0.3 e at most, in perchlorates, where our DFT code's match a calculation with all the electrons."}, "notes": ["Sites are numbered by element in the order of the structure's list, and are given only where an element's atoms differ by 0.05 e or more.", "A Bader charge is not an oxidation state: in a salt it's usually smaller, and in an alloy it also counts how the atoms share the space.", "Our own script averages the atoms' charges, and gives any maximum of the density on a bond between two like atoms of a non-metal or metalloid to those atoms.", "The values leave out spin–orbit coupling.", "The remaining notes are on the crystal's structure and ground state.", "The gap in r²SCAN is typically 20 to 30% too narrow, by our tests."], "values": {"mean_charges_e": {"Li": 0.91, "Pb": 1.47, "Ta": 3.03, "O": -1.33}, "charges_of_unlike_sites_e": {"O1": -1.35, "O2": -1.37, "O3": -1.31}, "mean_basin_volumes_Å3": {"Li": 3.2, "Pb": 18.7, "Ta": 8.9, "O": 14.2}}, "structure": {"cell": {"a": 3.962, "c": 18.166}, "sites": [["Li", "4d", 0, 0.5, 0.25], ["Pb", "2a", 0, 0, 0], ["Ta", "4e", 0, 0, 0.3831], ["O", "2b", 0, 0, 0.5], ["O", "4e", 0, 0, 0.2804], ["O", "8g", 0, 0.5, 0.1079]], "relaxed_in": "r²SCAN", "starting_structure": "a calculated one, made by putting other elements into a structure from the Materials Project or the Crystallography Open Database and relaxing it with the learned potential PET-OMat"}, "ground_state": {"method": "r²SCAN", "program": "our DFT code", "energy_above_hull_meV_per_atom": 25, "magnetic_order": "none"}, "run_times": {"this_property": ["Our DFT code, r²SCAN single point with Bader charges (12 atoms, 256 k-points): 12 s on 4 vCPUs (Intel Xeon)."]}}